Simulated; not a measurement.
{"formula": "MgZn", "space_group": "Cmmm", "property": "orbital make-up of the electronic states", "method": {"name": "r²SCAN, with Löwdin's projections of the states", "program": "our DFT code", "known_error": "In our tests on 61 crystals, our DFT code and VASP agreed within 0.05 eV on a centre and 1 point on a share nine times in ten, but another choice of orbitals often changes a share by 10 to 60% of itself, and typically moves a centre by 0.1 eV, or by 0.3 for an early metal's d and 0.7 for a metal's p."}, "notes": ["Our DFT code projects the states on free atoms' orbitals, made orthogonal by Löwdin's method, and our own script averages over energy, so counts and shares are approximate.", "A shell's centre is the mean energy of the middle 80% of its filled states, over all its element's atoms, and its marks are the means around their 10% and 90% points. Its count includes its share of the bonds, so a formally empty shell has one too.", "In our tests against measurement (in arXiv:1505.05245 and arXiv:2007.11150), r²SCAN put the d states of Zn and Cd 1.6 to 3.2 eV too high.", "Energies are from the Fermi level, and states are counted down to −17 eV. A shell may have gaps between its marks, so its centre is a mean and needn't be a level. Weight in a distant band can pull a mark far out, and the centre too.", "Densities of states are of both spins, and are converged to about 5%, except beside narrow peaks and in dips. Those at the Fermi level are averaged over about 0.1 eV, so beside a steep edge they take in its tail."], "caution": "Some of these results are doubtful; see the notes after them.", "structure": {"cell": {"a": 6.447, "b": 7.063, "c": 3.061}, "sites": [["Mg", "4i", 0, 0.2163, 0], ["Zn", "4h", 0.295, 0, 0.5]], "relaxed_in": "r²SCAN", "starting_structure": "a calculated one from the Alexandria database"}, "values": {"filled_shells": {"Zn 3d": {"electrons_per_atom": 10.0, "centre_eV": -7.68, "lower_mark_eV": -7.9, "upper_mark_eV": -7.4}}, "states_at_the_fermi_level_per_eV_per_atom": 0.31, "mean_states_per_eV_per_atom_in_ranges_from_the_fermi_level": {"−1.5 to 0 eV": 0.3, "−0.3 to 0 eV": 0.28, "0 to 0.3 eV": 0.29, "0 to 1.5 eV": 0.3}, "shares_at_the_fermi_level_percent": {"Zn 3d": 1, "the rest": 99}, "states_at_the_fermi_level_per_eV_per_atom_of_its_element": {"Zn 3d": 0.005}}, "ground_state": {"method": "r²SCAN", "program": "our DFT code", "energy_above_hull_meV_per_atom": 44, "magnetic_order": "none"}, "notes_on_the_results": {"notes": ["Within 1.5 eV of the Fermi level the density of states, per eV and atom and averaged over about 0.1 eV, is highest (0.34) at +0.80 eV. Within 1.5 eV of the Fermi level it is lowest (0.27) at +1.20 eV.", "The rest of the states lies in shells that aren't named, such as most elements' outer s, or in no orbital, as between the atoms. At the Fermi level it is so large that the named shells are a poor description. Most metals' empty p shells aren't projected on, so their neighbours' counts and shares take in part of that weight.", "The remaining notes are on the crystal's structure and ground state.", "Another structure of this formula, one built by analogy with a form of MgCo, in space group Fd-3m, lies 42 meV per atom below the crystal."]}, "run_times": {"this_property": ["Our DFT code, r²SCAN single point with density of states (4 atoms, 768 k-points, 4,116-point k-mesh for the density of states): 31 s on 4 vCPUs (Intel Xeon)."]}}